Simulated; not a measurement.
{"molecule": "AlH2(hmds)", "what": "The cross section and rate for the ionisation of (bis(trimethylsilyl)amido)dihydridoaluminium by electrons, with its polarisability, in the gas", "formula": "C6H20AlNSi2", "ligands": {"hmds": "bis(trimethylsilyl)amido"}, "about": "Each species is calculated as one molecule in vacuum, in its lowest form found. Molecules are chosen to fill series, and some have never been made.", "series": ["The ions of MH2(hmds), in the gas", "The ions of Al(hmds)X2, in the gas", "The ions of AlH2X, in the gas"], "method": {"structure": "The lowest form found of the neutral, a singlet, from starts that the learned potential OrbMol-v2 proposed. It was relaxed in ωB97X-D3(BJ), in PySCF.", "cross_section": "The binary-encounter-Bethe (BEB) model of Kim and Rudd (Phys. Rev. A 50, 3954), a formula with no fitted constant, on the binding and kinetic energies of Hartree–Fock orbitals from PySCF 2.15.1. Those are in def2-TZVP. The level with the largest share (97%) of the orbital that ωB97X-D3(BJ)'s ion lacks is moved to ωB97M-V's vertical ionisation energy, as is any that lies above that, and the others keep Hartree–Fock's energies, which are often too deep. The rates depend strongly on those levels, so they're rougher than the peak. It's the total over all the ions that a collision gives, but leaves out excitation followed by autoionisation. Orbitals of like energies are listed together. Atoms beyond Ne have that basis uncontracted, and SBKJC core potentials, after Huo and Kim (Chem. Phys. Lett. 319, 576). Ionisation from those cores is left out.", "on_G₀W₀'s_levels": "The same sum, on ωB97X-D3(BJ)'s orbitals in that basis, with their binding energies from PySCF's G₀W₀ (density-fitted, by analytic continuation), and with no level moved. Each estimates a band of the photoelectron spectrum, without spin–orbit coupling, though beyond about 20 eV a real band often breaks up into satellites. Levels that DFT puts deeper than 40 eV only keep DFT's energies, and are marked so. A level's make-up is Löwdin's, in the free atoms' orbitals.", "dipole_and_polarisability": "ωB97M-V without its VV10 term, in PySCF, with all electrons in x2c-TZVPPall and diffuse functions. The polarisability is the electronic part alone, from the dipole in small static fields."}, "checks_against_measurements": ["On 13 measured peak cross sections of main-group molecules (etchants, CO2 and halides of Si, Ga, Ge and Sn), BEB on Hartree–Fock's levels is off by a mean of 1.54 Å² (20.6%), and it misses the limits that were set beforehand (20% in values, 50% in their differences, and 85% of those with the right sign). Its mean signed error is -9.8%, and its largest is 3.71 Å². Its differences between related molecules are 38% off, and 10 of the 11 that are clearly not zero have the right sign. On those 13, BEB on G₀W₀'s levels is off by 22.7%, and misses the limits too. On 7 more (alcohols, oxides of nitrogen and C2H2), which are too few to judge, the two are off by 12.5% and 20.6%, or 16.1% and 19.5% with a rough value for SiMe4.", "The rates, and the cross sections away from the peak, aren't checked.", "On 240 measured photoelectron bands up to 20 eV, of 50 small closed-shell molecules with no metal (matched in order), G₀W₀ is off by a mean of 0.24 eV (1.6%) and at most 1.0 eV, which passes the limit of 3% that was set beforehand. On 58 measured first bands of closed shells, many with heavy atoms, G₀W₀ is off by a mean of 0.15 eV (1.3%) and at most 0.5 eV, which passes the limit of 3% that was set beforehand. Radicals' aren't checked.", "On 16 measured polarisabilities (of hydrides, halides, three metallocenes and OsO4), ωB97M-V is off by a mean of 0.31 Å³ (3.6%), which passes the limit of 6% that was set beforehand, as do its trends. It had no case like this one, so this counts as unchecked."], "vertical_ionisation_energy_eV": {"ωB97M-V": 8.88, "PBE0-D3(BJ)": 8.52, "r²SCAN-D4": 8.32, "B2GP-PLYP-D3(BJ)": 8.91}, "Hartree–Fock_orbitals_[binding_eV,kinetic_eV,electrons]": [[10.1, 35.1, 2, "moved to the ionisation energy"], [11.3, 32.0, 2], [11.5, 20.6, 2], [11.6, 25.9, 2], [11.7, 28.7, 2], [12.7, 28.8, 2], [13.0, 23.1, 2], [13.1, 32.5, 2], [14.4, 26.0, 10], [14.9, 24.4, 4], [15.2, 23.9, 6], [15.6, 22.8, 4], [16.0, 22.2, 2], [17.0, 22.4, 2], [18.1, 24.5, 2], [25.0, 32.9, 8], [26.0, 32.1, 2], [26.2, 28.5, 2], [29.8, 43.4, 2], [304.7, 435.9, 12], [421.8, 601.9, 2]], "BEB_cross_section_Å²": {"10 eV": 0.187, "12 eV": 0.727, "15 eV": 3.1, "20 eV": 10.0, "30 eV": 19.7, "50 eV": 27.3, "70 eV": 28.6, "100 eV": 27.5, "200 eV": 21.4, "500 eV": 12.3, "1000 eV": 7.38}, "its_peak": {"eV": 70, "Å²": 28.6}, "BEB_rate_coefficient_for_Maxwellian_electrons_m³_per_s": {"kT = 2 eV": {"value": 5.5e-16, "with_the_methods'_highest_and_lowest_ionisation_energies": [5.5e-16, 6.6e-16]}, "kT = 3 eV": {"value": 4.9e-15, "with_the_methods'_highest_and_lowest_ionisation_energies": [4.9e-15, 5.3e-15]}, "kT = 5 eV": {"value": 3.5e-14, "with_the_methods'_highest_and_lowest_ionisation_energies": [3.5e-14, 3.6e-14]}, "kT = 10 eV": {"value": 1.9e-13, "with_the_methods'_highest_and_lowest_ionisation_energies": [1.9e-13, 2e-13]}}, "on_G₀W₀'s_levels": {"G₀W₀_levels_[binding_eV,kinetic_eV,electrons,make-up]": [[9.3, 36.4, 2, "51% N 2p, 28% C 2p"], [10.4, 33.2, 2, "52% C 2p, 20% N 2p"], [10.8, 25.7, 2, "39% C 2p, 30% H 1s"], [10.9, 22.2, 2, "37% C 2p, 35% H 1s"], [10.9, 29.3, 2, "69% C 2p"], [11.7, 29.1, 2, "39% C 2p, 28% N 2p"], [12.0, 33.2, 2, "38% C 2p, 33% N 2p"], [12.1, 25.0, 2, "30% H 1s, 24% C 2p"], [13.5, 26.5, 10, "55% C 2p, 39% H 1s"], [14.0, 24.8, 4, "56% C 2p, 35% H 1s"], [14.3, 24.2, 6, "57% C 2p, 33% H 1s"], [14.6, 22.9, 4, "56% C 2p, 32% H 1s"], [14.9, 22.2, 2, "54% C 2p, 27% H 1s"], [15.6, 21.9, 2, "31% C 2p, 26% N 2p"], [16.4, 24.5, 2, "33% N 2p, 31% C 2p"], [22.0, 33.8, 8, "51% C 2s, 38% H 1s"], [22.6, 33.8, 2, "45% C 2s, 32% H 1s"], [22.9, 28.5, 2, "47% C 2s, 31% H 1s"], [24.9, 42.1, 2, "55% N 2s"], [278.8, 435.5, 12, "99% C 1s", "DFT's"], [390.8, 601.4, 2, "100% N 1s", "DFT's"]], "BEB_cross_section_Å²": {"10 eV": 0.109, "12 eV": 1.05, "15 eV": 4.53, "20 eV": 12.5, "30 eV": 23.2, "50 eV": 31.0, "70 eV": 32.1, "100 eV": 30.6, "200 eV": 23.5, "500 eV": 13.4, "1000 eV": 8.04}, "its_peak": {"eV": 68, "Å²": 32.1}, "BEB_rate_coefficient_for_Maxwellian_electrons_m³_per_s": {"kT = 2 eV": 7.2e-16, "kT = 3 eV": 6.3e-15, "kT = 5 eV": 4.4e-14, "kT = 10 eV": 2.3e-13}, "agreement": "Its first level, at 9.25 eV, is 4% above ωB97M-V's vertical ionisation energy. Its peak is 12% above that on Hartree–Fock's levels, and its rate at kT = 3 eV is 30% above theirs."}, "in_ωB97M-V": {"dipole_moment_D": 0.89, "mean_polarisability_Å³": 23.2}, "atoms_in_ωB97X-D3(BJ)_Å": "Al 0.000 0.000 0.000; H -0.458 0.686 -1.353; H 0.451 -1.519 -0.003; C -0.945 3.762 1.417; Si 0.517 2.595 1.464; C 1.536 2.863 -0.091; C 1.609 3.020 2.926; N 0.014 0.935 1.519; Si -0.476 0.143 2.984; C -1.550 1.265 4.032; C -1.507 -1.362 2.538; C 0.995 -0.429 3.988; H -1.594 3.531 0.557; H -1.555 3.691 2.330; H -0.608 4.807 1.315; H 2.374 2.149 -0.158; H 0.934 2.775 -1.008; H 1.975 3.874 -0.079; H 1.932 4.071 2.852; H 2.513 2.390 2.937; H 1.099 2.898 3.893; H -2.458 1.562 3.484; H -1.866 0.730 4.942; H -1.032 2.182 4.350; H -1.936 -1.803 3.452; H -2.352 -1.096 1.880; H -0.915 -2.144 2.040; H 0.667 -0.989 4.880; H 1.634 -1.096 3.388; H 1.613 0.415 4.328", "run_times": ["ωB97X-D3(BJ) relaxations of a neutral species, with its vibrations, and its single points in four functionals and with spin–orbit coupling, and its ions at that structure, its Hartree–Fock orbitals and its dipole in small fields, in PySCF (30 atoms): 1,231 s on 16 vCPUs (Intel Xeon).", "ωB97X-D3(BJ) single points of a neutral and its cation, with the neutral's Hartree–Fock orbitals and G0W0 levels, in PySCF (30 atoms): 240 s on 16 vCPUs (Intel Xeon)."]}